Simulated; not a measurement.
{"material": "amorphous Ge₂₈Se₇₂", "family": "infrared chalcogenide glasses", "design": {"base": "Se", "second": "Ge", "second_percent": 28, "third": null, "third_percent": 0, "fourth": null, "fourth_percent": 0}, "nominal_atomic_percent": {"Ge": 28.0, "Se": 72.0}, "method": "One cell of this glass, which learned potentials quenched from the melt and DFT then relaxed. One cell's values scatter about the glass's. The melts were cooled under a load, which was chosen to bring six trial glasses near their measured densities. So fast a quench leaves more disorder than a real glass has, and the composition may really crystallise or unmix. VASP then calculated the cells in r²SCAN+rVV10 at one k-point, without spin. A cell counts as relaxed if no force is over 0.15 eV/Å. A learned potential proposes how the ions follow a strain or a field, and directions in which it slides are pinned. That can leave one cell's modulus a fifth too high. The moduli are Voigt's averages, an upper bound. Neighbours are counted within 0.4 Å of the sum of their covalent radii but not across four-membered rings, and their means are over the atoms. The mean bond length averages each kind of bond's median. The formation energy is from the elements' crystals and molecules, whose runs had their own cutoff and k-meshes, with no correction. The electrons' responses are plain r²SCAN's. The spectrum is of independent electrons on a finer mesh, with the empty bands raised by HSE06's shift. Tauc's line is fitted where α is 100,000 to 400,000 per cm. The index is at 1550 nm, from that spectrum alone. The index leaves out the defects' absorption, below the Tauc gap or under 0.25 eV in r²SCAN. A nearly gapless cell's index can be a fifth from the others'.", "check_against_measurements": {"summary": "Against measurements on chalcogenide films and glasses, this method's mean error, and its root-mean-square error in a change, were: density 3% low and 4% (32 cases, and 1 with no value); Young's modulus 14% low and 20% (32 cases); index 7% high and 11% (18 cases); dielectric constant κ 4% high and 24% (8 cases, and 2 with no value); Tauc gap 22% low and 29% (27 cases). Over amorphous materials of all sorts, they were 1% high and 2% for 50 bond lengths, and 1% high and 13% for 53 coordination numbers. Between like materials the Tauc gap did no better than predicting no change. There were too few cases to judge dielectric constant κ. No formation energy or thermal conductivity was compared.", "properties": {"density": {"bar": "met", "least_change_taken_as_resolved": "10%"}, "Young's modulus": {"bar": "missed, with an error in a change of 20%, against a bar of 13% and 44% for predicting no change", "least_change_taken_as_resolved": "22%"}, "refractive index": {"bar": "missed, with an error in a change of 11%, against a bar of 3.5% and 22% for predicting no change", "least_change_taken_as_resolved": "13%"}, "mean bond length": {"bar": "missed, with an error in a change of 2.7% among films, against a bar of 2% and 22% for predicting no change", "least_change_taken_as_resolved": "4%"}, "mean coordination number": {"bar": "missed, with an error in a change of 13% (15% among films), against a bar of 10% and 69% for predicting no change", "least_change_taken_as_resolved": "17%"}}, "failed": {"Tauc gap, between like materials": "an error in a change of 29%, against a bar of 9% and 24% for predicting no change"}}, "atoms_in_the_cell": {"Ge": 28, "Se": 72}, "density_g_per_cm3": 4.116, "youngs_modulus_gpa": 12.55, "mean_coordination": 2.58, "mean_bond_length_angstrom": 2.375, "formation_energy_ev_per_atom": -0.168, "static_dielectric_constant": 8.367, "refractive_index": 2.437, "tauc_gap_ev": 1.642, "bulk_modulus_gpa": 11.464, "shear_modulus_gpa": 4.763, "electronic_dielectric_constant": 5.87, "hse06_gap_between_levels_at_gamma_ev": 1.756, "failures": [], "structure_from_the_learned_potential": {"cubic_cell_side_angstrom": 14.609, "positions_angstrom": {"Ge": [[4.675, 7.909, 6.85], [11.248, 4.288, 2.153], [13.146, 6.387, 4.299], [6.74, 1.844, 6.171], [9.196, 14.003, 5.036], [6.305, 10.696, 8.415], [2.841, 9.091, 13.964], [3.658, 3.514, 14.595], [2.542, 0.799, 2.019], [1.882, 6.929, 5.069], [6.381, 8.921, 11.903], [12.248, 0.814, 10.593], [8.577, 4.679, 4.5], [2.368, 11.896, 1.405], [10.875, 4.495, 10.511], [7.201, 14.014, 13.828], [3.272, 1.525, 7.015], [12.885, 7.713, 10.725], [11.974, 2.757, 13.374], [13.75, 11.035, 9.174], [9.738, 7.792, 5.804], [1.275, 13.742, 8.415], [14.608, 7.852, 13.792], [6.189, 5.301, 12.793], [6.326, 12.485, 11.469], [9.45, 10.747, 6.539], [13.63, 12.307, 1.904], [8.364, 14.085, 2.05]], "Se": [[14.335, 6.324, 12.02], [0.649, 12.527, 10.33], [11.035, 4.866, 12.855], [6.089, 3.172, 8.041], [3.99, 3.781, 7.151], [5.043, 10.227, 6.507], [10.604, 9.006, 7.659], [12.64, 7.986, 0.581], [5.39, 6.651, 4.979], [4.064, 10.291, 0.98], [5.784, 4.5, 0.373], [4.035, 9.216, 11.848], [14.013, 11.516, 6.816], [0.832, 9.975, 13.086], [3.136, 3.759, 12.289], [13.789, 4.978, 6.131], [7.119, 1.107, 0.839], [4.853, 12.009, 9.699], [13.847, 13.069, 14.261], [4.923, 0.362, 5.721], [1.595, 13.096, 14.068], [8.549, 5.851, 6.574], [7.488, 3.537, 11.838], [14.253, 2.786, 12.677], [8.51, 4.486, 9.963], [13.993, 14.094, 3.475], [7.798, 14.342, 11.515], [10.867, 12.432, 5.691], [8.133, 12.072, 8.016], [14.43, 0.681, 11.627], [3.363, 1.188, 14.427], [1.261, 1.272, 5.779], [3.67, 7.566, 3.65], [0.157, 1.143, 2.044], [0.046, 8.187, 4.372], [3.041, 0.528, 9.148], [1.266, 4.606, 5.122], [11.732, 10.076, 14.586], [7.11, 8.568, 9.532], [7.523, 7.269, 13.112], [6.864, 3.093, 4.154], [10.212, 0.403, 3.166], [14.472, 8.803, 9.329], [8.287, 9.464, 4.927], [11.423, 9.195, 11.686], [3.518, 2.593, 3.267], [2.347, 4.131, 1.894], [11.569, 11.182, 2.111], [8.117, 6.288, 2.807], [11.166, 7.609, 3.935], [8.797, 0.883, 6.855], [0.643, 10.636, 2.325], [12.175, 2.859, 9.368], [1.691, 11.994, 6.831], [10.787, 0.939, 12.452], [11.538, 2.225, 1.025], [8.741, 12.553, 0.296], [7.891, 10.736, 11.932], [9.38, 5.335, 1.057], [14.294, 0.62, 7.426], [3.427, 13.398, 2.908], [1.986, 7.092, 0.299], [7.279, 13.11, 3.964], [10.758, 3.79, 4.411], [2.408, 7.556, 7.293], [11.76, 6.249, 9.173], [5.1, 12.963, 13.398], [11.681, 13.82, 8.982], [5.588, 6.935, 8.812], [4.074, 5.832, 11.814], [11.644, 11.594, 10.143], [13.431, 5.223, 2.215]]}}, "structure_relaxed_by_dft": {"cubic_cell_side_angstrom": 14.603, "positions_angstrom": {"Ge": [[4.615, 8.079, 6.66], [11.192, 4.141, 2.121], [13.294, 6.363, 4.077], [6.696, 1.931, 6.241], [9.134, 14.01, 5.166], [6.325, 10.716, 8.377], [2.869, 9.126, 14.048], [3.647, 3.544, 14.461], [2.53, 0.884, 1.943], [2.102, 6.607, 4.71], [6.413, 8.976, 11.882], [12.285, 0.793, 10.536], [8.636, 4.718, 4.565], [2.256, 11.945, 1.5], [10.909, 4.497, 10.465], [6.975, 13.938, 13.972], [3.211, 1.54, 6.983], [12.948, 7.691, 10.809], [11.902, 2.699, 13.337], [13.826, 10.96, 9.295], [9.968, 7.792, 5.883], [1.266, 13.656, 8.376], [0.048, 7.829, 13.931], [6.2, 5.369, 12.748], [6.242, 12.474, 11.494], [9.579, 10.762, 6.638], [13.481, 12.473, 1.925], [8.236, 14.038, 2.178]], "Se": [[14.327, 6.288, 12.169], [0.681, 12.536, 10.376], [10.955, 4.819, 12.816], [5.982, 3.241, 8.101], [3.884, 3.824, 7.177], [5.134, 10.382, 6.386], [10.75, 9.038, 7.775], [12.634, 7.939, 0.67], [5.632, 6.585, 5.134], [3.929, 10.269, 1.217], [5.777, 4.498, 0.312], [4.071, 9.34, 11.92], [14.028, 11.28, 6.906], [0.797, 10.002, 13.292], [3.129, 3.839, 12.164], [13.897, 5.268, 6.11], [6.821, 0.986, 1.047], [4.848, 12.028, 9.637], [13.769, 13.064, 14.249], [4.912, 0.459, 5.673], [1.521, 13.166, 14.156], [8.766, 5.865, 6.664], [7.453, 3.618, 11.715], [14.164, 2.861, 12.614], [8.544, 4.561, 9.87], [13.804, 14.377, 3.358], [7.545, 14.439, 11.676], [10.906, 12.52, 5.76], [8.215, 12.046, 8.108], [14.436, 0.727, 11.625], [3.416, 1.206, 14.329], [1.272, 1.059, 5.694], [4.067, 6.886, 3.409], [0.152, 1.31, 1.9], [0.493, 7.77, 3.469], [3.016, 0.491, 9.093], [1.264, 4.398, 5.162], [11.704, 10.029, 0.089], [6.963, 8.493, 9.419], [7.546, 7.329, 13.099], [6.869, 3.183, 4.228], [10.044, 0.48, 3.27], [0.078, 8.787, 9.624], [8.469, 9.438, 5.011], [11.401, 9.145, 11.693], [3.511, 2.711, 3.155], [2.233, 4.095, 1.717], [11.463, 11.246, 2.148], [8.232, 6.348, 2.882], [11.448, 7.84, 4.024], [8.706, 0.899, 6.984], [0.492, 10.877, 2.581], [12.178, 2.838, 9.311], [1.705, 11.808, 6.911], [10.752, 0.895, 12.342], [11.362, 2.082, 0.958], [8.637, 12.552, 0.379], [7.909, 10.789, 11.875], [9.345, 5.271, 1.1], [14.247, 0.453, 7.323], [3.417, 13.491, 2.873], [2.142, 7.019, 0.239], [7.26, 12.997, 4.116], [10.809, 3.818, 4.422], [2.297, 7.772, 6.776], [11.954, 6.223, 9.181], [4.967, 12.737, 13.444], [11.762, 13.754, 8.965], [5.063, 7.236, 8.83], [4.083, 5.945, 11.805], [11.686, 11.479, 10.217], [13.388, 5.003, 2.104]]}}, "run_times": ["melt and quench on a learned NEP in LAMMPS, and an anneal on PET-MAD-S 1.6, 6 runs (100 atoms): 864 to 1,158 s each on 4 vCPUs (AMD EPYC).", "r²SCAN+rVV10 relaxation in VASP, 6 runs (100 atoms): 615 to 1,550 s each on 16 vCPUs (AMD EPYC).", "r²SCAN response to a field in VASP, 4 runs (100 atoms): 1,996 to 2,780 s each on 16 vCPUs (AMD EPYC).", "r²SCAN+rVV10 force constants in VASP, 4 runs (100 atoms): 404 to 730 s each on 16 vCPUs (AMD EPYC, Intel Xeon).", "r²SCAN+rVV10 elastic constants in VASP, 6 runs (100 atoms): 612 to 1,128 s each on 16 vCPUs (AMD EPYC, Intel Xeon).", "HSE06 levels in VASP, 4 runs (100 atoms): 145 to 221 s each on 16 vCPUs (AMD EPYC, Intel Xeon).", "r²SCAN optical spectrum in VASP, 4 runs (100 atoms): 392 to 854 s each on 16 vCPUs (AMD EPYC, Intel Xeon)."]}